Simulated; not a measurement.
{"formula": "AgGaAl2", "space_group": "R-3m", "property": "orbital make-up of the electronic states", "method": {"name": "r²SCAN, with Löwdin's projections of the states", "program": "our DFT code", "known_error": "In our tests on 61 crystals, our DFT code and VASP agreed within 0.05 eV on a centre and 1 point on a share nine times in ten, but another choice of orbitals often changes a share by 10 to 60% of itself, and typically moves a centre by 0.1 eV, or by 0.3 for an early metal's d and 0.7 for a metal's p."}, "notes": ["Our DFT code projects the states on free atoms' orbitals, made orthogonal by Löwdin's method, and our own script averages over energy, so counts and shares are approximate.", "A shell's centre is the mean energy of the middle 80% of its filled states, over all its element's atoms, and its marks are the means around their 10% and 90% points. Its count includes its share of the bonds, so a formally empty shell has one too.", "Energies are from the Fermi level, and states are counted down to −12 eV, or −17 for Ga 4s, Ga 4p and Al 3p. A shell may have gaps between its marks, so its centre is a mean and needn't be a level. Weight in a distant band can pull a mark far out, and the centre too.", "Densities of states are of both spins, and are converged to about 5%, except beside narrow peaks and in dips. Those at the Fermi level are averaged over about 0.1 eV, so beside a steep edge they take in its tail.", "The rest of the states lies in shells that aren't named, such as most elements' outer s, or in no orbital, as between the atoms. Most metals' empty p shells aren't projected on, so their neighbours' counts and shares take in part of that weight."], "values": {"filled_shells": {"Ag 4d": {"electrons_per_atom": 9.7, "centre_eV": -5.9, "lower_mark_eV": -7.0, "upper_mark_eV": -4.5}, "Ga 4s": {"electrons_per_atom": 1.1, "centre_eV": -5.97, "lower_mark_eV": -10.8, "upper_mark_eV": -1.5}, "Ga 4p": {"electrons_per_atom": 2.0, "centre_eV": -4.53, "lower_mark_eV": -9.5, "upper_mark_eV": -0.8}, "Al 3p": {"electrons_per_atom": 2.1, "centre_eV": -4.44, "lower_mark_eV": -8.8, "upper_mark_eV": -1.0}}, "states_at_the_fermi_level_per_eV_per_atom": 0.3, "mean_states_per_eV_per_atom_in_ranges_from_the_fermi_level": {"−1.5 to 0 eV": 0.29, "−0.3 to 0 eV": 0.31, "0 to 0.3 eV": 0.31, "0 to 1.5 eV": 0.34}, "shares_at_the_fermi_level_percent": {"Al 3p": 34, "Ga 4p": 22, "Ga 4s": 8, "Ag 4d": 5, "the rest": 32}, "states_at_the_fermi_level_per_eV_per_atom_of_its_element": {"Ag 4d": 0.057, "Ga 4s": 0.09, "Ga 4p": 0.26, "Al 3p": 0.2}}, "structure": {"cell": {"a": 2.992, "c": 25.63}, "sites": [["Ag", "3a", 0, 0, 0], ["Ga", "3b", 0, 0, 0.5], ["Al", "6c", 0, 0, 0.2494]], "relaxed_in": "r²SCAN", "starting_structure": "a calculated one from the Alexandria database"}, "ground_state": {"method": "r²SCAN", "program": "our DFT code", "energy_above_hull_meV_per_atom": 45, "magnetic_order": "none"}, "notes_on_the_results": {"notes": ["Within 1.5 eV of the Fermi level the density of states, per eV and atom and averaged over about 0.1 eV, is highest (0.37) at +0.85 eV. Within 1.5 eV of the Fermi level it is lowest (0.22) at −0.85 eV."]}, "run_times": {"this_property": ["Our DFT code, r²SCAN single point with density of states (4 atoms, 14×14×14 k-mesh, 25×25×25 k-mesh for the density of states): 13 s on 16 vCPUs (AMD EPYC)."]}}